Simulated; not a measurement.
{"fragment": "SiH2Cl", "formula": "SiH2Cl", "covered_by": "Cl*, 14 in the cell, or 8.9 a nm²", "face": "IrSi(011)", "about": "Part of a network of reactions for the thermal atomic layer deposition of IrSi on itself. The slab was cut from the crystal at rev-vdW-DF2's lattice (a = 5.556, b = 3.295, c = 6.265 Å), and is 7.4 Å thick, with its lowest 50% of atoms held and Si outermost. In rev-vdW-DF2 it had the lowest surface energy, by only 1 to 3%, of 38 endings of 9 low-index faces that aren't polar, each in its smallest cell, at chemical potentials midway between those of the film's equilibria with its two neighbouring solids. In rev-vdW-DF2's tests of this slab with Cl, CO and an adatom, a finer k-mesh than the energies' moved an energy of adsorption by up to 0.03 eV (1.6%), and more held layers by 0.07 eV (4.1%), where the percentages are of those energies' mean size.", "method": "Plane-wave PAW DFT in our DFT code. rev-vdW-DF2 made the structures and vibrations, from starts that learned potentials proposed, and r²SCAN+rVV10, optB88-vdW and RPBE are single points on those structures. optB88-vdW is close kin to rev-vdW-DF2, so their agreement shows little. RPBE has no dispersion, so it binds large fragments too weakly, to the slab and to each other. A star marks what is adsorbed. Energies are electronic, with no zero-point energy unless they say so. PET-MAD ran with D3 dispersion. The slab is Ir48Si48, with its lowest 48 atoms held, in a cell of 1.57 nm² by 22.5 Å, with a dipole correction. Its k-mesh is 2×2 shifted for structures and 2×2 shifted for energies, which are extrapolated from a Gaussian smearing of 0.2 eV. Each energy had a search for lower electronic states. rev-vdW-DF2's also tested for a magnet, and the other methods have spin only where it found one. In a bond or a structure the slab's atoms are marked (s) and the layer's (l), and z is from the slab's highest atom under the layer alone. Atoms count as bonded within 1.22 times the sum of their covalent radii plus 0.1 Å, and hollows of different stacking aren't told apart. Wavenumbers are with the slab held still, so by the reduced mass the stretch of a bond to one of its atoms is too low, by up to about half where that atom is much the lighter. The layer is held still too, so the stretch of a heavy atom's bond to one of its light atoms can be several times too low. The layer's copies are spectators, and whatever the equation names is added to them. Every structure has that same count, which stay whole on the slab but are arranged anew, and its energy is taken against the layer alone, as its own search arranged it, which needn't be the lowest way. What is added can squeeze the spectators into the rest of a small cell, which can cost more than on a wide face at this coverage. Only a metal atom that is added, bare or in a complex, may bond to spectators, and not if one of its ligands is their like. Any other bond to one counts as another species, and so as another step. Whether such a layer would form, or last at a process's temperature, isn't tested here.", "the_layer_alone_in_rev-vdW-DF2": {"copies_by_their_bonds": {"Cl to 1 Si": 8, "Cl to 2 Ir": 6}}, "known_errors": ["Against 9 binding energies of H, O and small molecules on Ru, Rh and Ir, derived from measurements, the mean absolute error was 0.33 eV (29% of the mean size) in rev-vdW-DF2, 0.49 (43%) in r²SCAN+rVV10, 0.33 (29%) in optB88-vdW and 0.29 (25%) in RPBE. In rev-vdW-DF2, all of them were too strong. RPBE's error is mostly that of NH₃ and two alkanes, which it binds too weakly or not at all. In rev-vdW-DF2, 7 differences between them of over 0.2 eV (0.61 on average) were 25% off, and 100% had the right sign. So rev-vdW-DF2 missed our pass mark (0.2 eV and 25%, with differences under 50% off and 85% right in sign). Trends between faces are barely tested. No measured case had a halogen, a precursor or a large ligand, or was on Mo or a compound.", "That check is of clean faces. Among spectators only two values were checked, water's binding among O on Ru and CO's barrier to burning among O on Rh (with 0.44 of a layer, against the measured 0.5), and the mean absolute error was 0.18 eV (20% of the mean size) in rev-vdW-DF2, 0.33 (37%) in r²SCAN+rVV10, 0.18 (21%) in optB88-vdW and 0.27 (30%) in RPBE. These are too few for a pass.", "A lower arrangement may exist. A fragment that is no step's reactant has seldom had such a start.", "Of 161 random states and tops on covered faces, a search twice as long from another seed found one lower by over 0.1 eV for 29 (18%), by 1.12 eV at most, and only a higher one for 25. It found one for 1 of the 2 that had none.", "In 14 random cases with no spin in the narrower cells, VASP's r²SCAN+rVV10 gave the saddles' heights over their two ends within 0.008 eV of this program's on average (1.0% of their mean size), and 0.04 eV at worst."], "search": "The learned potential PET-MAD relaxed 64 starts, and then 48 changes to the lowest. Some were set aside, as it bonded to a spectator (20 starts); it broke up (6 starts); a spectator rose out of contact with the slab (6 starts). Another learned potential relaxed the lowest again. DFT relaxed 5 of the proposed structures.", "reaction": "SiH4(g) + HCl(g) → SiH2Cl* + 1.5 H2(g)", "its_energy_eV": {"covered": {"rev-vdW-DF2": -1.6, "r²SCAN+rVV10": -1.66, "optB88-vdW": -1.52, "RPBE": -0.03, "range": "1.63 eV, 136% of their mean size (0.14 eV without RPBE)", "signs": "too near zero to tell"}, "clean": {"rev-vdW-DF2": -2.43, "r²SCAN+rVV10": -2.7, "optB88-vdW": -2.32, "RPBE": -1.65}}, "rise_from_the_clean_face_eV": {"rev-vdW-DF2": 0.83, "r²SCAN+rVV10": 1.04, "optB88-vdW": 0.8, "RPBE": 1.61, "range": "0.81 eV, 76% of their mean size (0.24 eV without RPBE)", "signs": "agree"}, "in_rev-vdW-DF2": {"bonded": "Si to 2 Ir; H to 1 Ir; Cl to 1 Si", "bonded_on_the_clean_face": "Si to 2 Ir; H to 1 Ir; Cl to 1 Si", "bonds_to_the_slab_Å": {"Si1–Ir(s)": [2.31, 2.5], "H2–Ir(s)": [1.8], "Cl4–Si(s)": [2.29]}, "own_bonds_Å": {"Si1–H2": 1.65, "Si1–H3": 1.47, "Si1–Cl4": 2.3}, "bader_charge_e": 0.39, "bader_charges_e": {"Si1": 2.11, "H2": -0.45, "H3": -0.58, "Cl4": -0.69}, "work_function_eV": {"the_layer_alone": 5.97, "with_it": 5.72}, "to_the_nearest_spectators_Å": ["H2–Cl(l) 2.63", "Cl4–Cl(l) 3.21", "Si1–Cl(l) 3.24"], "structure_Å": "Si1 0.00 0.00 1.02; H2 -1.64 -0.04 0.97; H3 0.30 0.79 2.23; Cl4 0.32 -2.06 1.99; Ir(s) 0.90 -0.33 -1.08; Ir(s) -1.69 0.70 -0.68; Si(s) 0.68 -2.61 -0.20; Cl(l) -4.03 0.17 2.07; Cl(l) -2.62 -2.88 0.99; Cl(l) 3.06 0.04 2.07"}, "run_times": ["a search for a fragment's layers with the learned potential PET-MAD (120 atoms): 4,595 s on 16 vCPUs (AMD EPYC).", "anneals by molecular dynamics, and relaxations with a learned potential, and not DFT (110 atoms): 106 s on one shared H100.", "relaxations with a learned potential, and not DFT, 2 runs (110 to 114 atoms): 1 to 2 s each on one shared H100.", "rev-vdW-DF2 relaxation of a slab in our DFT code, 10 runs (110 to 114 atoms): 122 to 410 s each on 16 vCPUs (AMD EPYC, Intel Xeon).", "rev-vdW-DF2 single point on a slab in our DFT code, with a search for lower electronic states, 4 runs (110 to 114 atoms): 52 to 514 s each on 16 vCPUs (AMD EPYC, Intel Xeon).", "a search for a fragment's poses with the learned potential PET-MAD (100 atoms): 178 s on 16 vCPUs (AMD EPYC).", "a search for a fragment's poses among spectators with the learned potential PET-MAD (114 atoms): 977 s on 16 vCPUs (Intel Xeon).", "r²SCAN+rVV10 single point on a slab in our DFT code, with a search for lower electronic states, 2 runs (110 to 114 atoms): 192 to 209 s each on 16 vCPUs (AMD EPYC, Intel Xeon).", "optB88-vdW single point on a slab in our DFT code, with a search for lower electronic states, 2 runs (110 to 114 atoms): 52 to 69 s each on 16 vCPUs (AMD EPYC, Intel Xeon).", "RPBE single point on a slab in our DFT code, with a search for lower electronic states, 2 runs (110 to 114 atoms): 27 to 59 s each on 16 vCPUs (AMD EPYC, Intel Xeon).", "rev-vdW-DF2 force constants of an adsorbate by finite differences in our DFT code (114 atoms): 487 s on 16 vCPUs (AMD EPYC)."]}